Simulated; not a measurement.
{"formula": "C10H18N8O14U", "space_group": "P-1", "property": "relaxed structure and formation energy", "method": {"name": "r²SCAN+rVV10", "program": "dft", "known_error": "On molecular and organic crystals with hydrogen in our tests, none with a Hubbard U, it put 14 formation energies 0.1 eV per atom below their measured enthalpies, and made volumes 5% too small, on average. Its competing phases and elements may have used any of our builds. Put on one zero, their energies agreed within 0.13 meV per atom in nine of ten, but about one magnetic run in fifty ended in another state."}, "notes": ["The values with spin–orbit coupling rest on a further run, with no atom moved. All the others leave it out. With Pa to Cm we haven't tested the coupling's effect on the formation energy against measurement, and it can differ much between functionals and between programs.", "The hull is built from a list of measured and predicted phases of these elements, in the same method. Most of those were relaxed by a learned potential and then loosely by DFT, which in a few left the potential's cell as it was.", "In our tests the cohesive energies of Th to Cm missed by up to 1 eV per atom.", "The formation energy leaves out zero-point energy, which matters with so much hydrogen.", "The cohesive energy is relative to free atoms, and not to free molecules.", "An organic compound can lie far above the hull and still keep, since its bonds change only over high barriers.", "The groups are judged by their atoms' distances, and leave out bonds to metals.", "A label such as C1 counts that element's sites, in the structure's order.", "Our list of phases has no other structure of this formula, so none was compared.", "Uranium has no stable isotope, so this crystal is radioactive.", "In a crystal of molecules, the gap in r²SCAN+rVV10 was typically 35 to 45% narrower than by G₀W₀ in our tests.", "With spin–orbit coupling a gap in r²SCAN+rVV10 is usually too narrow, so it needn't be nearer the real one than the gap without."], "structure": {"cell": {"a": 7.981, "b": 8.262, "c": 8.458, "alpha": 91.32, "beta": 98.99, "gamma": 111.52}, "sites": [["U", "1a", 0, 0, 0], ["C", "2i", 0.027, 0.5907, 0.3], ["C", "2i", 0.0428, 0.2536, 0.5255], ["C", "2i", 0.2013, 0.3592, 0.6212], ["C", "2i", 0.2793, 0.5788, 0.8602], ["C", "2i", 0.2921, 0.812, 0.477], ["O", "2i", 0.0906, 0.8951, 0.1508], ["O", "2i", 0.1325, 0.2806, 0.1563], ["O", "2i", 0.2011, 0.9391, 0.826], ["O", "2i", 0.3203, 0.1855, 0.9679], ["O", "2i", 0.3497, 0.2445, 0.3265], ["O", "2i", 0.3693, 0.5041, 0.2663], ["O", "2i", 0.4913, 0.0956, 0.8396], ["N", "2i", 0.0972, 0.7116, 0.4243], ["N", "2i", 0.1538, 0.4551, 0.729], ["N", "2i", 0.2896, 0.3436, 0.2528], ["N", "2i", 0.3447, 0.075, 0.8762], ["H", "2i", 0.0174, 0.1597, 0.4255], ["H", "2i", 0.1051, 0.5416, 0.2327], ["H", "2i", 0.2031, 0.6382, 0.921], ["H", "2i", 0.3171, 0.8499, 0.605], ["H", "2i", 0.3425, 0.3783, 0.6215], ["H", "2i", 0.3407, 0.5097, 0.9441], ["H", "2i", 0.3311, 0.9274, 0.41], ["H", "2i", 0.3682, 0.7317, 0.4528], ["H", "2i", 0.3857, 0.6796, 0.8124]], "relaxed_in": "r²SCAN+rVV10", "before_relaxation": {"source": "a measured one from the Crystallography Open Database", "space_group": "P-1", "cell": {"a": 8.039, "b": 8.313, "c": 8.676, "alpha": 91.92, "beta": 100.69, "gamma": 109.43}, "sites": [["U", "1a", 0, 0, 0], ["C", "2i", 0.0263, 0.5851, 0.2916], ["C", "2i", 0.0453, 0.2596, 0.5407], ["C", "2i", 0.1999, 0.3634, 0.6354], ["C", "2i", 0.2754, 0.5845, 0.868], ["C", "2i", 0.2875, 0.7998, 0.4705], ["O", "2i", 0.1015, 0.8852, 0.1289], ["O", "2i", 0.1305, 0.2715, 0.1646], ["O", "2i", 0.1821, 0.9532, 0.8076], ["O", "2i", 0.3083, 0.1824, 0.9682], ["O", "2i", 0.3384, 0.2175, 0.3292], ["O", "2i", 0.3667, 0.4775, 0.2827], ["O", "2i", 0.4603, 0.1116, 0.8123], ["N", "2i", 0.0944, 0.7055, 0.4114], ["N", "2i", 0.1523, 0.4597, 0.7399], ["N", "2i", 0.2846, 0.3216, 0.2625], ["N", "2i", 0.3233, 0.0844, 0.8605], ["H", "2i", 0.0349, 0.178, 0.457], ["H", "2i", 0.0939, 0.5379, 0.2366], ["H", "2i", 0.2104, 0.6495, 0.9122], ["H", "2i", 0.3093, 0.8357, 0.5833], ["H", "2i", 0.3188, 0.3689, 0.6308], ["H", "2i", 0.3239, 0.5247, 0.9504], ["H", "2i", 0.3256, 0.9011, 0.4135], ["H", "2i", 0.3564, 0.7254, 0.4541], ["H", "2i", 0.3747, 0.6633, 0.8276]]}}, "values": {"formation_energy_eV_per_atom": -0.472, "energy_above_hull_meV_per_atom": 487, "cohesive_energy_eV_per_atom": 4.46, "band_gap_eV": 2.22, "gap_is_direct": true, "least_direct_gap_eV": 2.22, "density_g_per_cm3": 2.32, "volume_Å3_per_atom": 10.01, "magnetic_order": "none", "formation_energy_with_spin_orbit_eV_per_atom": -0.474, "band_gap_with_spin_orbit_eV": 2.03, "least_direct_gap_with_spin_orbit_eV": 2.03, "covalent_groups_of_non_metals_per_formula_unit": {"C5H9N2": 2, "NO3": 4}, "dimensions_of_bonding": 0, "is_polar": false, "nearest_neighbours_Å": {"C–H": 1.08, "O–N": 1.21, "C–N": 1.33, "U–O": 1.77}, "neighbours": {"U": "8 O (2 at 1.77, 2 at 2.42 and 4 at 2.51 Å, the nearest two 180° apart) [distorted UO₈ hexagonal bipyramid]", "C1": "1 H at 1.08 Å and 2 N at 1.33 Å (N–C–N 109°)", "C2 and C3": "1 H at 1.08 Å, 1 C at 1.36 Å and 1 N at 1.38 Å (C–C–N 107°)", "C4 and C5": "3 H at 1.09 Å and 1 N at 1.46 Å", "O1": "1 U at 1.77 Å", "O2, O3 and O4": "1 N at 1.27 to 1.30 Å and 1 U at 2.42 to 2.51 Å", "O5, O6 and O7": "1 N at 1.21 to 1.24 Å", "N1 and N2": "3 C at 1.33 to 1.46 Å", "N3 and N4": "3 O at 1.21 to 1.30 Å", "H1, H2, H3, H4, H5, H6, H7, H8 and H9": "1 C at 1.08 to 1.09 Å"}, "lowest_mixture_of_other_formulas": [{"formula": "(NH4)4UO2(CO3)3", "space_group": "C2/c", "share_of_atoms": 0.595, "formation_energy_eV_per_atom": -1.171, "structure_is_from": "the Materials Project"}, {"formula": "C3H3O3N3", "space_group": "C2/c", "share_of_atoms": 0.324, "formation_energy_eV_per_atom": -0.711, "structure_is_from": "the Materials Project"}, {"formula": "C", "share_of_atoms": 0.064}, {"formula": "U2O5", "space_group": "C2/c", "share_of_atoms": 0.009, "formation_energy_eV_per_atom": -3.517, "structure_is_by_analogy": true}, {"formula": "N2", "space_group": "P4_2/mnm", "share_of_atoms": 0.008, "formation_energy_eV_per_atom": -0.047, "structure_is_from": "the Materials Project"}], "energy_above_that_mixture_meV_per_atom": 487}, "measured": ["Measured at 153 K: a = 8.039 Å, b = 8.313 Å, c = 8.676 Å, α = 91.92°, β = 100.69° and γ = 109.43° (Inorganic Chemistry, 2004; COD 4310851). The relaxed volume is 4.5% smaller. In the measured cell, the relaxed fractional coordinates put the farthest atom 0.37 Å from its measured place."], "notes_on_the_results": {"notes": ["DFT reaches this structure both by itself and after a learned potential has taken the relaxation's first steps. No distortion of lower symmetry was looked for, except any that an order of spins or orbitals brings, so the crystal may be unstable against one.", "Through its 8 O, U shares edges with 2 N, and corners with 2 N. Through its 3 O, N3 shares a corner with 1 U. Through its 3 O, N4 shares an edge with 1 U. That count leaves out C.", "The strongest bonds, judged by their lengths, form separate UN₄O₁₄ and C₅H₉N₂ groups, and the shortest contact between those is O–H at 2.18 Å. Between atoms other than H it is C–O at 2.75 Å.", "The formation energy is relative to α-U, graphite, O₂ molecules, N₂ molecules and H₂ molecules.", "No moments survive from a start with parallel spins.", "The band gap is direct, at the zone-boundary point k = (0, 0.5, 0). The conduction bands are as low at the zone-boundary point k = (−0.5, 0.5, 0.5), to within 0.01 eV. Here k is in the reciprocal axes of the conventional cell."]}, "run_times": {"relaxation_and_ground_state": ["The learned potential PET-OMat, first guess at the structure, which DFT may not use (51 atoms): 44 s on 4 vCPUs (AMD EPYC).", "r²SCAN+rVV10 single point, 3 runs (51 atoms, 18 k-points): from 5 s to 19 s (spin-polarised) on 16 vCPUs, summing to 40 s.", "r²SCAN+rVV10 relaxation, unconverged (51 atoms, 18 k-points, 30 steps): 7.8 min on 16 vCPUs (AMD EPYC).", "r²SCAN+rVV10 relaxation, 3 runs (51 atoms): from 54 s (3×3×3 k-mesh, 2 steps) to 3.6 min (18 k-points, 15 steps) on 16 vCPUs (AMD EPYC), summing to 6.0 min.", "r²SCAN+rVV10 single point with band energies, 2 runs (51 atoms, 3×3×3 k-mesh): 18 s (bands at 52 k-points) and 32 s (bands at 107 k-points) on 16 vCPUs.", "r²SCAN+rVV10+SOC single point with band energies, 2 runs (51 atoms, 18 k-points): 24 s (bands at 13 k-points) and 70 s (with a search for the band edges over many further k-points) on 16 vCPUs.", "Together these used 4.6 vCPU-hours."]}}